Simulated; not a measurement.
{"formula": "In7Te10", "space_group": "R32", "property": "surface energy and band edges", "of": {"face": "(1 0 -1 1)", "terminations": ["half a plane of Te, with Te at 0.62 Å, In at 0.93 Å, In (out of InTe2) at 1.80 Å and In2Te2 at 2.86 Å beneath it as cut", "2 Te (out of InTe2), with In at 1.69 Å, half a plane of Te at 1.78 Å and In at 1.96 Å beneath it as cut"]}, "method": {"name": "r²SCAN+rVV10 on a slab", "program": "dft"}, "notes": ["The cut isn't flat, but goes round some atoms.", "The cut breaks 4.3 In–Te (2.84 to 2.87 Å) bonds per nm², for the two new faces together.", "The slab's two sides differ, so its energy and stress are their means, and any pair of numbers is in the order of the terminations.", "The slab is bare and stoichiometric. A learned potential (PET-OMat) chose its cut.", "The values leave out spin–orbit coupling.", "The remaining notes are on the crystal's structure and ground state.", "The gap in r²SCAN+rVV10 is typically 20 to 30% too narrow, by our tests.", "With spin–orbit coupling a gap in r²SCAN+rVV10 is usually too narrow, so it needn't be nearer the real one than the gap without."], "caution": "Some of these results are doubtful; see the notes after them.", "values": {"mean_surface_energy_J_per_m2": null, "ionisation_energy_eV": null, "electron_affinity_eV": null}, "structure": {"cell": {"a": 14.998, "c": 19.016}, "sites": [["In", "6c", 0, 0, 0.073], ["In", "18f", -0.001, 0.5789, 0.2512], ["In", "18f", 0.0833, 0.8884, 0.2699], ["Te", "6c", 0, 0, 0.3362], ["Te", "9d", 0.402, 0, 0], ["Te", "9e", 0.8366, 0, 0.5], ["Te", "18f", 0.0297, 0.5642, 0.398], ["Te", "18f", 0.0444, 0.1933, 0.1299]], "relaxed_in": "r²SCAN+rVV10", "starting_structure": "a measured one from the Crystallography Open Database", "slab": {"atoms": 68, "thickness_A": 21.5, "surface_cell": {"a": 10.73, "b": 10.73, "gamma": 91.3}}}, "ground_state": {"method": "r²SCAN+rVV10", "program": "dft", "energy_above_hull_meV_per_atom": 0, "magnetic_order": "none"}, "notes_on_the_results": {"notes": ["As cut, the slab has an electric field inside, from a polar cut or from charge that passes between its sides, and it wasn't relaxed. Another termination of this face needn't have one. Such a field tilts a slab's levels, and makes its energy depend on its thickness. So its figures are unreliable, and none is given as a value.", "The remaining notes are on the crystal's structure and ground state.", "The ground state's band edges weren't searched for again with spin–orbit coupling, so its gap with that may be too wide."], "on_the_method": {"known_error": "None applies, since it gives no value."}}, "run_times": {"this_property": ["The learned potential PET-OMat, first guess at the structure, which DFT may not use (34 atoms): 9 s on 4 vCPUs (AMD EPYC).", "The learned potential PET-OMat, screening and relaxations of candidate slabs, 4 runs: from 1.9 min (at most 128 atoms, 1 face) to 12 min (at most 128 atoms, 13 faces) on 16 vCPUs (AMD EPYC), summing to 27 min.", "r²SCAN+rVV10 single point, 20 runs: from 20 s (34 atoms, 16 k-points) to 11 min (136 atoms, 6 k-points, cell with vacuum) on 16 vCPUs, summing to 65 min.", "r²SCAN+rVV10 single point (34 atoms, 12 k-points): 50 s on 4 vCPUs (AMD EPYC).", "r²SCAN+rVV10 single point (136 atoms, 18 k-points, cell with vacuum): 15 min on 32 vCPUs (Intel Xeon).", "r²SCAN+rVV10 relaxation in a fixed cell, 6 runs (cell with vacuum): from 94 s (68 atoms, 4 k-points, 6 steps) to 18 min (136 atoms, 6 k-points, 11 steps) on 16 vCPUs (AMD EPYC), summing to 33 min.", "r²SCAN+rVV10 relaxation in a fixed cell (170 atoms, 4 k-points, cell with vacuum, 10 steps): 9.2 min on 32 vCPUs (AMD EPYC).", "r²SCAN+rVV10 single point with band energies, 3 runs: from 21 s (34 atoms, 3×3×3 k-mesh, bands at 1 k-point) to 11 min (136 atoms, 6 k-points, bands at 10 k-points, cell with vacuum) on 16 vCPUs (AMD EPYC), summing to 19 min.", "r²SCAN+rVV10 single point with band energies (170 atoms, 4 k-points, bands at 9 k-points, cell with vacuum): 11 min on 32 vCPUs (AMD EPYC).", "r²SCAN+rVV10 single point with band energies (34 atoms, 2×2×2 k-mesh, bands at 1 k-point): 30 s on 4 vCPUs (AMD EPYC).", "HSE06 single point with band energies (34 atoms, 4 k-points, bands at 3 k-points): 74 s on 32 vCPUs (AMD EPYC).", "HSE06 single point (68 atoms, 2 k-points, cell with vacuum): 24 min on 32 vCPUs (AMD EPYC).", "Together these used 71 vCPU-hours.", "These runs were for 5 cuts of its faces together."]}}